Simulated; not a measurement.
{"formula": "C11H10Cl2CuIN2S2", "space_group": "P-1", "property": "band gap under pressure", "method": {"name": "r²SCAN+rVV10, from cells of slightly less and more volume with the shape and atoms relaxed, at 0 K", "program": "dft", "known_error": "In our tests of r²SCAN on nine mostly stiff crystals without moments, the gap's dE/d ln V was on average 1.0 eV from the measured one and its dE/dP 7 meV per GPa, though a soft crystal's error per GPa can be many times that."}, "notes": ["Its molecules, chains or layers are only weakly bound to one another, so the modulus, and any slope per GPa, is rough.", "The slopes leave out spin–orbit coupling, which can change them.", "The remaining notes are on the crystal's structure and ground state.", "r²SCAN binds monovalent Cu in halides too weakly against divalent Cu and the metal, by 0.3 to 0.5 eV for each Cu atom in our tests against measurement. So it makes the real CuCl, CuBr and CuI unstable, and halides with less Cu too stable.", "r²SCAN+rVV10 puts Cu's and Ag's filled d levels too high, so such a compound's gap is typically 0.6 to 1.1 eV too narrow, and can close."], "caution": "Some of these results are doubtful; see the notes after them.", "structure": {"cell": {"a": 8.244, "b": 10.109, "c": 10.441, "alpha": 112.62, "beta": 99.93, "gamma": 89.93}, "sites": [["N", "2i", 0.1934, 0.2211, 0.4446], ["N", "2i", 0.2495, 0.1976, 0.7404], ["H", "2i", 0.0419, 0.9686, 0.8096], ["H", "2i", 0.0539, 0.2823, 0.8367], ["H", "2i", 0.0705, 0.3953, 0.5522], ["H", "2i", 0.1423, 0.8089, 0.7236], ["H", "2i", 0.2033, 0.5656, 0.475], ["H", "2i", 0.2242, 0.4072, 0.075], ["H", "2i", 0.331, 0.0627, 0.3316], ["H", "2i", 0.3488, 0.7564, 0.1067], ["H", "2i", 0.4747, 0.2163, 0.2447], ["H", "2i", 0.4623, 0.126, 0.6642], ["Cu", "2i", 0.1101, 0.1064, 0.5448], ["C", "2i", 0.1202, 0.8868, 0.8238], ["C", "2i", 0.1598, 0.3599, 0.4827], ["C", "2i", 0.1869, 0.2761, 0.8543], ["C", "2i", 0.2336, 0.4543, 0.4399], ["C", "2i", 0.2822, 0.3453, 0.9871], ["C", "2i", 0.3056, 0.1749, 0.3609], ["C", "2i", 0.3498, 0.4044, 0.3524], ["C", "2i", 0.386, 0.2614, 0.3125], ["C", "2i", 0.4139, 0.1889, 0.758], ["C", "2i", 0.4521, 0.3345, 0.0048], ["C", "2i", 0.4805, 0.745, 0.1134], ["S", "2i", 0.4112, 0.5848, 0.8312], ["S", "2i", 0.4403, 0.5308, 0.3016], ["I", "2i", 0.1986, 0.8442, 0.4374], ["Cl", "2i", 0.0189, 0.7961, 0.9073], ["Cl", "2i", 0.3124, 0.9722, 0.9286]], "relaxed_in": "r²SCAN+rVV10", "starting_structure": "a measured one from the Crystallography Open Database"}, "values": {"gap_slope_with_pressure_meV_per_GPa": -43.2, "gap_slope_with_log_volume_eV": 0.48, "least_direct_gap_slope_with_log_volume_eV": 0.44, "hydrostatic_bulk_modulus_GPa": 11.2}, "ground_state": {"method": "r²SCAN+rVV10", "program": "dft", "energy_above_hull_meV_per_atom": 289, "band_gap_eV": 1.67, "band_gap_with_spin_orbit_eV": 1.66, "magnetic_order": "none"}, "notes_on_the_results": {"notes": ["With 2% less and more volume (steps of 0.02 in ln V), and the shape and atoms relaxed, the pressure changes by +0.24 and −0.20 GPa, which is a bulk modulus of 11.2 GPa. Each 1% of volume changes a by 0.45%, b by 0.32% and c by 0.25%, and the angles too.", "The r²SCAN+rVV10 gap changes by −10 meV when squeezed and by +9 meV when stretched, so dE/d ln V is 0.48 eV and dE/dP is −43.2 meV per GPa.", "The least direct gap changes by −9 meV when squeezed and by +8 meV when stretched, so its dE/d ln V is 0.44 eV and its dE/dP is −38.8 meV per GPa.", "A slope of under 1 eV in the volume is within the method's error, so even its sign is unsure.", "The remaining notes are on the crystal's structure and ground state.", "The crystal's relaxation moved far from the starting structure.", "Its volume ends 6% smaller than in the measured structure from which it began. The calculation leaves out thermal and zero-point expansion."]}, "run_times": {"this_property": ["r²SCAN+rVV10 relaxation in a fixed cell, 11 runs (58 atoms, 60 k-points): from 42 s (1 step) to 2.5 min (8 steps) on 16 vCPUs (AMD EPYC), summing to 17 min.", "r²SCAN+rVV10 single point with band energies, 3 runs (58 atoms, 18 k-points): from 37 s (bands at 65 k-points) to 42 s (bands at 66 k-points) on 16 vCPUs (AMD EPYC), summing to 2.0 min.", "Together these used 5.1 vCPU-hours."]}}